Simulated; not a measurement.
{"material": "Mo(110) on CaF₂(111) (fluorite structure)", "family": "metal films on oxides and halides", "design": {"metal": "Mo(110)", "substrate": "CaF2(111)"}, "interface": "Mo(110) on CaF₂(111) (fluorite structure)", "metal_structure": "bcc", "model": "A clean film on a clean face, at 0 K. It is strained to a common cell with at least six of its atoms to a layer, and never to a smaller one or a multiple of that, even where the two lattices match, so it usually meets the face at many different sites. The work of adhesion is the work to part them, or twice the metal's surface energy if that is less. The contact angle follows from it by the Young–Dupré equation.", "method": "r²SCAN+rVV10 with PAW at 450 eV, in the DFT code. The learned potential PET-MAD searched for the face's reconstruction and the film's placing, and DFT relaxed the lowest that it found, with the ceramic's lower half held and the film's outer layers rigid. There is no dipole correction. Each material's crystal and surface energy, and an insulator's band edges, were calculated once beforehand, and aren't among this design's timed runs.", "check_against_measurements": {"summary": "The work of adhesion was compared with published wetting, mostly read at second hand (Harding 1970, Ogino 1973, Li 1992, Gladkikh 2015, and others). Nearly all is of liquid drops, whose works were divided by 0.78, the median ratio of the liquids' measured tensions to the calculated surface energies. On 46 pairs, changes were 0.73 J/m² off, against 0.84 for predicting none, but changes of substrate alone were no better than predicting none, and Fe, Co and Ni on silica came out about 1 J/m² too low. So the least change is supported only for a change of metal. A single contact angle, fitted to all pairs, does better, at 0.60. Pairs that reacted in the laboratory were left out, though some are allowed here, such as Ti on MgO. The angle was not scored, and the height and the barrier are unchecked. Three pairs that were found later, on Y₂O₃ and BaTiO₃, were missed by 0.4 to 0.6 J/m², and leave those figures nearly as they are. Only 16 of the listed crystals were compared, so the rest are unchecked, as are films of Sb, Bi and compounds.", "properties": {"work of adhesion": {"bar": "missed, with an error in a change of 0.73 J/m² where at most 0.45 was allowed, and 73% of signs right where 80% were needed", "least_change_taken_as_resolved": "0.8 J/m²"}}, "failed": {"a work of adhesion's change between two substrates": "an error in a change of 0.68 J/m², against a bar of 0.45 and 0.60 for predicting no change"}}, "work_of_adhesion_J_per_m2": 0.57, "work_to_part_J_per_m2": 0.57, "work_to_part_before_sides_relax_J_per_m2": 0.73, "work_to_part_by_PET_MAD_J_per_m2": 0.33, "contact_angle_degrees": 146, "metal_surface_energy_J_per_m2": 3.37, "ceramic_surface_energy_mean_of_both_faces_J_per_m2": 0.6, "first_layer_above_highest_ceramic_atom_angstrom": 2.39, "first_layer_to_nearest_ceramic_atom": {"Mo–F": {"least_angstrom": 2.31, "mean_angstrom": 2.85}, "Mo–Ca": {"least_angstrom": 3.41, "mean_angstrom": 3.59}}, "area_angstrom2": 76.2, "film_principal_strains": [0.0283, -0.0357], "angle_as_laid_between_film_shortest_in_plane_bond_and_face_shortest_repeat_degrees": 6.6, "k_mesh": [4, 2, 1], "electron_barrier_with_HSE06_edges_eV": 3.24, "ceramic_HSE06_gap_on_its_mesh_eV": 9.53, "barrier_range_over_the_middle_atoms_eV": 0.15, "barrier_definition": "The bulk's HSE06 conduction edge, lined up on the electrostatic potential at the slab's middle atoms, less the slab's r²SCAN+rVV10 Fermi level. The range is the span of those atoms' line-ups. That span is between single sites of a thin, relaxed slab, and isn't the mean's error. In 101 test designs the innermost atoms alone moved the mean by at most about 0.25 eV.", "bulk_HSE06_and_r2SCAN_edges_seconds_on_16_CPUs": 4, "structure_relaxed_by_PET_MAD": {"cell_angstrom": [[5.745, 3.317, 0.0], [-5.745, 9.95, 0.0], [0.0, 0.0, 28.003]], "elements": ["F", "F", "F", "F", "F", "F", "Ca", "Ca", "Ca", "Ca", "Ca", "Ca", "F", "F", "F", "F", "F", "F", "F", "F", "F", "F", "F", "F", "Ca", "Ca", "Ca", "Ca", "Ca", "Ca", "F", "F", "F", "F", "F", "F", "F", "F", "F", "F", "F", "F", "Ca", "Ca", "Ca", "Ca", "Ca", "Ca", "F", "F", "F", "F", "F", "F", "Mo", "Mo", "Mo", "Mo", "Mo", "Mo", "Mo", "Mo", "Mo", "Mo", "Mo", "Mo", "Mo", "Mo", "Mo", "Mo", "Mo", "Mo", "Mo", "Mo", "Mo", "Mo", "Mo", "Mo", "Mo", "Mo", "Mo", "Mo", "Mo", "Mo", "Mo", "Mo", "Mo", "Mo", "Mo", "Mo", "Mo", "Mo", "Mo", "Mo", "Mo", "Mo", "Mo", "Mo"], "positions_angstrom": [[0.004, 8.845, 5.5], [-3.825, 8.845, 5.5], [1.919, 5.528, 5.5], [-1.91, 5.528, 5.5], [-1.91, 12.162, 5.5], [0.004, 2.212, 5.5], [-1.914, 7.737, 6.313], [0.001, 11.054, 6.313], [0.001, 4.42, 6.313], [1.916, 7.737, 6.313], [-3.828, 11.054, 6.313], [3.831, 4.42, 6.313], [-3.827, 6.633, 7.116], [-1.912, 9.95, 7.116], [-1.912, 3.316, 7.116], [0.002, 6.633, 7.116], [-5.742, 9.95, 7.116], [1.917, 3.316, 7.116], [-1.914, 7.739, 8.659], [0.001, 11.056, 8.659], [0.001, 4.422, 8.659], [1.916, 7.739, 8.659], [-3.829, 11.056, 8.659], [3.83, 4.422, 8.659], [-3.83, 6.633, 9.454], [-1.915, 9.95, 9.454], [-1.915, 3.317, 9.454], [-0.0, 6.633, 9.454], [0.0, 0.0, 9.454], [1.915, 3.317, 9.454], [0.018, 8.848, 10.283], [-3.833, 8.841, 10.313], [1.923, 5.533, 10.333], [-1.928, 5.493, 10.324], [3.826, 2.235, 10.307], [0.004, 2.228, 10.352], [1.935, 9.965, 11.877], [-1.895, 9.945, 11.817], [3.829, 6.598, 11.98], [-0.044, 6.65, 11.838], [0.05, 13.276, 11.889], [1.911, 3.347, 11.952], [-0.003, 8.836, 12.582], [-3.799, 8.857, 12.625], [1.875, 5.554, 12.641], [-1.958, 5.54, 12.626], [3.877, 2.185, 12.589], [0.026, 2.204, 12.676], [-1.919, 7.843, 13.524], [0.043, 10.982, 13.444], [-0.092, 4.617, 13.514], [1.816, 7.723, 13.474], [-3.679, 11.048, 13.509], [3.959, 4.249, 13.582], [1.068, 7.537, 15.7], [2.59, 9.694, 15.958], [-0.063, 10.597, 15.649], [4.341, 11.727, 15.728], [1.439, 12.785, 15.986], [-1.044, 13.694, 15.729], [3.141, 14.775, 15.87], [0.536, 15.718, 16.01], [-2.045, 16.598, 15.944], [2.116, 17.789, 15.937], [5.374, 8.673, 15.75], [1.564, 6.078, 18.024], [3.168, 8.188, 17.984], [0.526, 9.072, 18.013], [4.746, 10.303, 17.994], [2.099, 11.179, 17.972], [-0.515, 12.051, 18.034], [3.696, 13.28, 17.982], [1.045, 14.186, 18.07], [-1.544, 15.093, 18.057], [2.672, 16.298, 18.039], [0.024, 17.235, 18.071], [1.066, 7.564, 20.28], [2.633, 9.674, 20.28], [0.022, 10.579, 20.28], [4.2, 11.785, 20.28], [1.588, 12.689, 20.28], [-1.023, 13.594, 20.28], [3.155, 14.8, 20.28], [0.544, 15.705, 20.28], [-2.067, 16.609, 20.28], [2.11, 17.815, 20.28], [5.244, 8.77, 20.28], [1.588, 6.056, 22.503], [3.155, 8.167, 22.503], [0.544, 9.071, 22.503], [4.722, 10.277, 22.503], [2.11, 11.182, 22.503], [-0.501, 12.086, 22.503], [3.677, 13.292, 22.503], [1.066, 14.197, 22.503], [-1.545, 15.102, 22.503], [2.633, 16.308, 22.503], [0.022, 17.212, 22.503]]}, "structure_relaxed_by_DFT": {"cell_angstrom": [[5.745, 3.317, 0.0], [-5.745, 9.95, 0.0], [0.0, 0.0, 28.003]], "elements": ["F", "F", "F", "F", "F", "F", "Ca", "Ca", "Ca", "Ca", "Ca", "Ca", "F", "F", "F", "F", "F", "F", "F", "F", "F", "F", "F", "F", "Ca", "Ca", "Ca", "Ca", "Ca", "Ca", "F", "F", "F", "F", "F", "F", "F", "F", "F", "F", "F", "F", "Ca", "Ca", "Ca", "Ca", "Ca", "Ca", "F", "F", "F", "F", "F", "F", "Mo", "Mo", "Mo", "Mo", "Mo", "Mo", "Mo", "Mo", "Mo", "Mo", "Mo", "Mo", "Mo", "Mo", "Mo", "Mo", "Mo", "Mo", "Mo", "Mo", "Mo", "Mo", "Mo", "Mo", "Mo", "Mo", "Mo", "Mo", "Mo", "Mo", "Mo", "Mo", "Mo", "Mo", "Mo", "Mo", "Mo", "Mo", "Mo", "Mo", "Mo", "Mo", "Mo", "Mo"], "positions_angstrom": [[0.004, 8.845, 5.5], [-3.825, 8.845, 5.5], [1.919, 5.528, 5.5], [-1.91, 5.528, 5.5], [-1.91, 12.162, 5.5], [0.004, 2.212, 5.5], [-1.914, 7.737, 6.313], [0.001, 11.054, 6.313], [0.001, 4.42, 6.313], [1.916, 7.737, 6.313], [-3.828, 11.054, 6.313], [3.831, 4.42, 6.313], [-3.827, 6.633, 7.116], [-1.912, 9.95, 7.116], [-1.912, 3.316, 7.116], [0.002, 6.633, 7.116], [-5.742, 9.95, 7.116], [1.917, 3.316, 7.116], [-1.914, 7.739, 8.659], [0.001, 11.056, 8.659], [0.001, 4.422, 8.659], [1.916, 7.739, 8.659], [-3.829, 11.056, 8.659], [3.83, 4.422, 8.659], [-3.83, 6.633, 9.454], [-1.915, 9.95, 9.454], [-1.915, 3.317, 9.454], [0.0, 6.633, 9.454], [0.0, 0.0, 9.454], [1.915, 3.317, 9.454], [0.025, 8.853, 10.224], [-3.821, 8.832, 10.249], [1.906, 5.536, 10.253], [-1.924, 5.506, 10.261], [3.835, 2.212, 10.23], [-0.005, 2.22, 10.279], [1.944, 9.95, 11.831], [-1.874, 9.93, 11.754], [3.783, 6.605, 11.866], [-0.048, 6.669, 11.776], [0.04, 13.234, 11.792], [1.953, 3.344, 11.807], [-0.0, 8.835, 12.546], [-3.809, 8.866, 12.592], [1.888, 5.515, 12.599], [-1.935, 5.53, 12.605], [3.876, 2.178, 12.547], [0.034, 2.228, 12.625], [-1.905, 7.875, 13.458], [0.033, 10.952, 13.416], [-0.042, 4.513, 13.265], [1.765, 7.696, 13.469], [-3.723, 11.061, 13.288], [3.986, 4.261, 13.454], [1.048, 7.529, 15.75], [2.583, 9.665, 15.949], [-0.073, 10.62, 15.697], [4.191, 11.741, 15.748], [1.479, 12.727, 15.979], [-1.114, 13.668, 15.749], [3.089, 14.809, 15.874], [0.49, 15.703, 15.995], [-2.107, 16.598, 15.941], [2.074, 17.789, 15.953], [5.265, 8.694, 15.835], [1.535, 6.068, 18.041], [3.108, 8.167, 18.027], [0.474, 9.07, 17.996], [4.699, 10.281, 17.995], [2.056, 11.169, 18.019], [-0.563, 12.064, 18.021], [3.659, 13.266, 18.002], [1.001, 14.179, 18.059], [-1.591, 15.082, 18.056], [2.615, 16.279, 18.054], [-0.022, 17.225, 18.064], [1.021, 7.555, 20.265], [2.588, 9.665, 20.265], [-0.023, 10.57, 20.265], [4.155, 11.776, 20.265], [1.544, 12.68, 20.265], [-1.068, 13.585, 20.265], [3.11, 14.791, 20.265], [0.499, 15.696, 20.265], [-2.112, 16.6, 20.265], [2.066, 17.806, 20.265], [5.199, 8.761, 20.265], [1.544, 6.047, 22.488], [3.11, 8.158, 22.488], [0.499, 9.062, 22.488], [4.677, 10.268, 22.488], [2.066, 11.173, 22.488], [-0.545, 12.077, 22.488], [3.633, 13.283, 22.488], [1.021, 14.188, 22.488], [-1.59, 15.092, 22.488], [2.588, 16.299, 22.488], [-0.023, 17.203, 22.488]]}, "run_times": ["search of a film's placings with PET-MAD (98 atoms): 64 s on 16 vCPUs (Intel Xeon).", "r²SCAN+rVV10 relaxation of a slab, 5 runs (44 to 98 atoms): 22 to 485 s each on 16 vCPUs (AMD EPYC, Intel Xeon).", "r²SCAN+rVV10 levels of a slab (98 atoms): 58 s on 16 vCPUs (AMD EPYC)."]}